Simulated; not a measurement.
{"formula": "C14H18I2N2P2", "space_group": "P2_1", "property": "effective masses", "method": {"name": "r²SCAN+rVV10 without spin–orbit coupling or phonons, as the bare bands' conductivity masses, averaged over each edge's carriers at 300 K", "program": "The DFT code and BoltzTraP2 26.3.1", "known_error": "We have no test on crystals of molecules or on bands as narrow as its electrons', whose masses depend strongly on the functional, and whose real carriers often hop as small polarons."}, "notes": ["A carrier's mass is the harmonic mean over directions.", "The distance to the next band is the least at one k-point, among the states within 0.1 eV of the edge.", "Spin–orbit coupling on its heavy atoms can change the masses markedly.", "Spin–orbit coupling splits a degenerate valence top, and can make the holes' density-of-states mass lighter.", "Values are capped at 50 mₑ. A heavier mass is only rough, and the interpolation's noise can make it far too light.", "Coordinates of k are in the reciprocal axes of the conventional cell.", "The remaining notes are on the crystal's structure and ground state.", "In a crystal of molecules, the gap in r²SCAN+rVV10 was typically 35 to 45% narrower than by G₀W₀ in our tests.", "With spin–orbit coupling a gap in r²SCAN+rVV10 is usually too narrow, so it needn't be nearer the real one than the gap without."], "values": {"electron_mass_mₑ": 9.0, "electron_masses_by_direction_mₑ": {"along b": 3.2, "normal to the ab plane": "over 50", "along a": "over 50"}, "electron_density_of_states_mass_mₑ": 8.6, "effective_density_of_conduction_states_at_300_K_per_cm3": 6.3e+20, "conduction_bottom_at": "zone-boundary point k = (0.5, 0, −0.5)", "distance_to_the_next_conduction_band_eV": 0.02, "hole_mass_mₑ": 2.5, "hole_masses_by_direction_mₑ": {"along b": 1.4, "along a": 2.1, "normal to the ab plane": "over 50"}, "hole_density_of_states_mass_mₑ": 4.8, "effective_density_of_valence_states_at_300_K_per_cm3": 2.6e+20, "valence_top_at": "zone-boundary point k = (0, 0.5, 0.5)", "distance_to_the_next_valence_band_eV": 0.0}, "structure": {"cell": {"a": 7.321, "b": 8.836, "c": 13.45, "beta": 100.32}, "sites": [["C", "2a", 0.0116, 0, 0.1881], ["C", "2a", 0.022, 0.1479, 0.157], ["C", "2a", 0.0243, 0.4837, 0.535], ["C", "2a", 0.089, 0.6949, 0.9341], ["C", "2a", 0.11, 0.395, 0.8692], ["C", "2a", 0.1247, 0.2445, 0.8332], ["C", "2a", 0.2292, 0.1461, 0.4372], ["C", "2a", 0.2035, 0.594, 0.9932], ["C", "2a", 0.2184, 0.4418, 0.9627], ["C", "2a", 0.2402, 0.1427, 0.8921], ["C", "2a", 0.3355, 0.3345, 0.0204], ["C", "2a", 0.3431, 0.1885, 0.9859], ["C", "2a", 0.4251, 0.9188, 0.1989], ["C", "2a", 0.5022, 0.8972, 0.3824], ["H", "2a", 0.0361, 0.9703, 0.5449], ["H", "2a", 0.0808, 0.8114, 0.9581], ["H", "2a", 0.1028, 0.3825, 0.5611], ["H", "2a", 0.1155, 0.2278, 0.2015], ["H", "2a", 0.1343, 0.2426, 0.4252], ["H", "2a", 0.1179, 0.5815, 0.5449], ["H", "2a", 0.2556, 0.0287, 0.8645], ["H", "2a", 0.2912, 0.1377, 0.5172], ["H", "2a", 0.2852, 0.6298, 0.0646], ["H", "2a", 0.3385, 0.1633, 0.3932], ["H", "2a", 0.3119, 0.9365, 0.1355], ["H", "2a", 0.4182, 0.3674, 0.0926], ["H", "2a", 0.4334, 0.1075, 0.0308], ["H", "2a", 0.4428, 0.8772, 0.45], ["H", "2a", 0.4062, 0.4957, 0.6054], ["H", "2a", 0.4182, 0.2976, 0.6324], ["H", "2a", 0.4887, 0.8084, 0.1908], ["H", "2a", 0.4713, 0.5079, 0.8016], ["P", "2a", 0.0179, 0.2044, 0.7028], ["P", "2a", 0.1375, 0.9214, 0.3023], ["N", "2a", 0.1259, 0.0064, 0.4086], ["N", "2a", 0.3577, 0.9262, 0.2944], ["I", "2a", 0.2641, 0.5364, 0.2948], ["I", "2a", 0.3535, 0.8275, 0.6937]], "relaxed_in": "r²SCAN+rVV10", "starting_structure": "a measured one from the Crystallography Open Database"}, "ground_state": {"method": "r²SCAN+rVV10", "program": "dft", "energy_above_hull_meV_per_atom": 170, "magnetic_order": "none"}, "notes_on_the_results": {"notes": ["Electrons, whose edge lies at the zone-boundary point k = (0.5, 0, −0.5): 3.22 mₑ along b, 78 normal to the ab plane and 110 along a, with a harmonic mean of 9.02. Their density-of-states mass, with all bands and valleys, is 8.61 mₑ. At the edge's own wavevector, the next band lies 0.15 eV higher. Among the states within 0.1 eV of the edge, that vertical distance falls to about 0.02 eV.", "Holes, whose edge lies at the zone-boundary point k = (0, 0.5, 0.5): 1.40 mₑ along b, 2.10 along a and 610 normal to the ab plane, with a harmonic mean of 2.51. Their density-of-states mass, with all bands and valleys, is 4.78 mₑ. Two bands meet at the edge, to within 5 meV.", "The remaining notes are on the crystal's structure and ground state.", "Its volume ends 7% smaller than in the measured structure from which it began. The calculation leaves out thermal and zero-point expansion."]}, "run_times": {"this_property": ["r²SCAN+rVV10 single point with band energies, 6 runs (76 atoms, 12 k-points): from 25 s (bands at 2 k-points) to 6.0 min (bands at 320 k-points) on 16 vCPUs, summing to 17 min.", "BoltzTraP2, band interpolation and Boltzmann transport (76 atoms, 10 bands, 416 irreducible k-points): 4 s on 4 vCPUs (AMD EPYC).", "Together these used 4.5 vCPU-hours."]}}